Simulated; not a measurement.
{"formula": "Tl3Fe2Cl9", "space_group": "P-3m1", "property": "effective masses", "method": {"name": "r²SCAN+U+rVV10 without spin–orbit coupling or phonons, as the bare bands' conductivity masses, averaged over each edge's carriers at 300 K", "program": "The DFT code and BoltzTraP2 26.3.1"}, "notes": ["A carrier's mass is the harmonic mean over directions.", "The distance to the next band is the least at one k-point, among the states within 0.1 eV of the edge.", "Spin–orbit coupling on its heavy atoms can change the masses markedly.", "The moments are held in their order, which a real crystal may have lost at 300 K. Another order, even of nearly the same energy, can halve or double a heavy mass.", "These masses can depend strongly on the U, and with the same U two codes differed by a quarter in one of our tests. Real carriers in such a crystal may hop as small polarons, which are left out.", "The remaining notes are on the crystal's structure and ground state.", "In our tests on five chlorides and bromides, the gap in r²SCAN with a U was up to 1.5 eV too narrow.", "r²SCAN+U+rVV10 can choose the wrong magnetic order, or give one to a crystal that really has none."], "caution": "Some of these results are doubtful; see the notes after them.", "values": {"electron_mass_mₑ": 5.8, "electron_masses_by_direction_mₑ": {"in the ab plane": 4.2, "along c": 22}, "electron_density_of_states_mass_mₑ": 9.4, "effective_density_of_conduction_states_at_300_K_per_cm3": 7.2e+20, "conduction_bottom_at": "L", "distance_to_the_next_conduction_band_of_its_spin_eV": 0.03, "hole_mass_mₑ": 1.5, "hole_masses_by_direction_mₑ": {"in the ab plane": 1.5, "along c": 1.6}, "hole_density_of_states_mass_mₑ": 3.1, "effective_density_of_valence_states_at_300_K_per_cm3": 1.3e+20, "valence_top_at": "L", "distance_to_the_next_valence_band_of_its_spin_eV": 0.05}, "structure": {"cell": {"a": 6.851, "c": 8.466}, "sites": [["Tl", "1a", 0, 0, 0], ["Tl", "2d", "1/3", "2/3", 0.3464], ["Fe", "2d", "1/3", "2/3", 0.8159], ["Cl", "3e", 0.5, 0, 0], ["Cl", "6i", 0.1693, 0.8307, 0.6752]], "relaxed_in": "r²SCAN+U+rVV10 (U = 2.5 eV on Fe)", "starting_structure": "a calculated one from the Alexandria database"}, "ground_state": {"method": "r²SCAN+U+rVV10", "program": "dft", "energy_above_hull_meV_per_atom": 0, "magnetic_order": "antiferromagnetic"}, "notes_on_the_results": {"notes": ["HSE06 puts the conduction bottom at Γ, so the electrons' masses may differ from these.", "The remaining notes are on the crystal's structure and ground state.", "The crystal's strongest bonds, judged by their lengths, formed layers before its relaxation, and now form a three-dimensional network."], "on_the_method": {"known_error": "We have no test on magnets or on bands as narrow as its electrons', whose masses depend strongly on the functional and the U, and whose real carriers often hop as small polarons."}}, "run_times": {"this_property": ["r²SCAN+U+rVV10 single point with band energies, 6 runs (14 atoms, 144 k-points, spin-polarised): from 13 s (bands at 24 k-points) to 2.4 min (bands at 320 k-points) on 16 vCPUs, summing to 7.0 min.", "BoltzTraP2, band interpolation and Boltzmann transport (14 atoms, 22 bands, 429 irreducible k-points): 17 s on 4 vCPUs (AMD EPYC).", "Together these used 1.9 vCPU-hours."]}}